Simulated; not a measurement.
{"formula": "Ta3N5", "space_group": "Cmcm", "property": "Seebeck coefficient against doping and temperature", "of": {"carriers": "electrons"}, "method": {"name": "Boltzmann equation at a constant relaxation time, on r²SCAN's bands with spin–orbit coupling", "program": "The DFT code and BoltzTraP2 26.3.1", "known_error": "In our only tests with gaps over 1 eV in r²SCAN, on three oxides and TiCoSb, whose gaps reach 2.2 eV, it fell short of all 14 measured coefficients, typically by a third. Our checks add no k-points between the lines that a note describes, so a value can occasionally be off by several times what they show, above all where many bands cross near an edge, as in a supercell."}, "notes": ["Each mass is that of one parabolic band with as many electrons and the same conductivity or Seebeck coefficient.", "While one sign of carrier conducts, the coefficient depends on how the relaxation time changes with energy, and not on its length. The second set of values has scattering in proportion to the density of states, which in doped crystals missed measurements by more, nearly always falling short, and sometimes had the wrong sign.", "Doping only moves the Fermi level in the static crystal's bands, which is crude at 10²¹ per cm³. Phonon drag and polarons are left out, and whether the crystal can be so doped or so heated isn't calculated.", "The remaining notes are on the crystal's structure and ground state.", "The gap in r²SCAN is typically 20 to 30% too narrow, by our tests."], "caution": "Some of these results are doubtful; see the notes after them.", "values": {"net_doping_per_cm3": [1e+18, 1e+19, 1e+20, 1e+21], "seebeck_coefficient_microvolt_per_K": {"300 K": [-474, -280, -116, -33], "600 K": [-578, -381, -197, -72], "900 K": [-643, -446, -256, -110]}, "seebeck_coefficient_with_scattering_by_density_of_states_microvolt_per_K": {"300 K": [-417, -224, -67, -11], "600 K": [-508, -312, -131, -20], "900 K": [-566, -368, -180, -36]}, "seebeck_coefficient_by_axis_microvolt_per_K": {"a": {"300 K": [-475, -281, -118, -35], "600 K": [-581, -384, -201, -71], "900 K": [-645, -448, -257, -105]}, "b": {"300 K": [-455, -261, -91, -43], "600 K": [-540, -342, -156, -153], "900 K": [-630, -433, -253, -218]}, "c": {"300 K": [-470, -276, -112, -19], "600 K": [-569, -372, -188, -72], "900 K": [-635, -438, -248, -119]}}, "conductivity_over_relaxation_time_1e18_per_ohm_m_s": {"300 K": [0.058, 0.57, 5.4, 39], "600 K": [0.052, 0.52, 5.0, 38], "900 K": [0.047, 0.47, 4.5, 36]}, "conductivity_over_relaxation_time_by_axis_1e18_per_ohm_m_s": {"a": {"300 K": [0.13, 1.3, 13, 100], "600 K": [0.12, 1.2, 12, 95], "900 K": [0.11, 1.1, 11, 88]}, "b": {"300 K": [0.0073, 0.072, 0.58, 1.2], "600 K": [0.0053, 0.052, 0.44, 2.0], "900 K": [0.0041, 0.04, 0.37, 3.0]}, "c": {"300 K": [0.032, 0.32, 2.9, 17], "600 K": [0.028, 0.27, 2.6, 17], "900 K": [0.024, 0.24, 2.3, 17]}}, "undoped_seebeck_coefficient_microvolt_per_K": {"900 K": -173}, "undoped_seebeck_coefficient_with_scattering_by_density_of_states_microvolt_per_K": {"900 K": -408}, "undoped_seebeck_coefficient_by_axis_microvolt_per_K": {"a": {"900 K": -675}, "b": {"900 K": 815}, "c": {"900 K": 400}}, "undoped_conductivity_over_relaxation_time_1e18_per_ohm_m_s": {"900 K": 0.00043}, "undoped_conductivity_over_relaxation_time_by_axis_1e18_per_ohm_m_s": {"a": {"900 K": 0.00074}, "b": {"900 K": 0.00015}, "c": {"900 K": 0.00039}}, "undoped_carriers_of_each_sign_per_cm3": {"900 K": 5400000000000000.0}, "fermi_level_above_the_conduction_band_bottom_eV": {"300 K": [-0.08, -0.01, 0.08, 0.31], "600 K": [-0.21, -0.09, 0.05, 0.3], "900 K": [-0.38, -0.2, -0.01, 0.27]}, "conductivity_mass_in_electron_masses": {"300 K": [0.49, 0.49, 0.52, 0.72], "600 K": [0.54, 0.54, 0.57, 0.74], "900 K": [0.6, 0.61, 0.63, 0.78]}, "seebeck_mass_in_electron_masses": {"300 K": [0.86, 0.86, 0.93, 1.1], "600 K": [0.96, 0.97, 1.0, 1.2], "900 K": [1.1, 1.1, 1.1, 1.3]}, "highest_power_factor_over_relaxation_time_1e10_W_per_m_K2_s": {"300 K": 7.3, "600 K": 22, "900 K": 44}, "doping_at_that_power_factor_per_cm3": {"300 K": 1e+20, "600 K": 3e+20, "900 K": 1e+21}, "seebeck_coefficient_at_that_power_factor_microvolt_per_K": {"300 K": -110, "600 K": -126, "900 K": -110}, "gap_of_these_bands_eV": 1.61}, "structure": {"cell": {"a": 3.873, "b": 10.261, "c": 10.296}, "sites": [["Ta", "4c", 0, 0.1968, 0.25], ["Ta", "8f", 0, 0.1333, 0.56], ["N", "4c", 0, 0.763, 0.25], ["N", "8f", 0, 0.047, 0.1188], ["N", "8f", 0, 0.3079, 0.0741]], "relaxed_in": "r²SCAN", "starting_structure": "a measured one from the Crystallography Open Database"}, "ground_state": {"method": "r²SCAN", "program": "dft", "energy_above_hull_meV_per_atom": 0, "magnetic_order": "none"}, "notes_on_the_results": {"notes": ["The bands have a gap of 1.61 eV, against a gap of 1.60 eV without spin–orbit coupling.", "Within 0.3 eV of their bottom, the conduction bands have minima at the zone-boundary point k = (0, 1, 0) (one valley). Here k is in the reciprocal axes of the conventional cell. Valleys with a barrier of under 15 meV between them count as one. Where two bands cross, the interpolation can make the crossing look like a valley.", "The sums count the calculated bands' states within 1.2 eV of the band edges, with BoltzTraP2's limit on the Fermi function's argument (fd._FD_XMAX) set to 60. For the second set, our script finds the mean squared velocity at each energy in bins of 0.005 meV, on up to eight randomly shifted k-meshes.", "BoltzTraP2 interpolated the bands from 621 k-points that symmetry leaves distinct, and misses further points near the edges by about 1 meV. The crystal's lattice planes lie up to 10.3 Å apart, so each k-point near a band edge was put on a line of 12 across the zone, at right angles to those planes. As a check, the sums were repeated with lines of half as many, and with a Fourier series that is smoother from one line to the next, each time with other random shifts. That changes the given tables of Seebeck coefficients and conductivities by 4% or less, with a coefficient's size taken as at least 86 μV/K and at most 500.", "The undoped values hang on the gap, and the coefficient above all on the assumption that electrons and holes have the same relaxation time. At 900 K they hold only for a perfect crystal, since a real one's defects can outnumber so few carriers. At 300 and 600 K so few carriers cross the gap that they aren't given.", "The values without an axis are for grains of all orientations side by side. It can conduct under 5% as well along b as it does at best, so the coefficient there is of little use.", "The highest power factor is sought among the dopings of 10¹⁷ to 10²¹ per cm³ that give the coefficient the carriers' own sign, and leave the Fermi level within 0.5 eV of the gap. At 900 K it is still rising at one of those limits."]}, "run_times": {"this_property": ["r²SCAN+SOC single point with band energies, 5 runs (16 atoms, 48 k-points): from 43 s (bands at 40 k-points) to 6.3 min (bands at 182 k-points) on 16 vCPUs, summing to 18 min.", "BoltzTraP2, band interpolation and Boltzmann transport, 3 runs (16 atoms, 11 bands): from 11 s (523 irreducible k-points) to 19 s (621 irreducible k-points) on 4 vCPUs (AMD EPYC), summing to 43 s.", "BoltzTraP2, band interpolation and search for valleys (16 atoms, 11 bands, 263 irreducible k-points): 3 s on 4 vCPUs (AMD EPYC).", "Together these used 4.8 vCPU-hours."]}}